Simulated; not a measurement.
{"formula": "CaY2Al", "space_group": "P4/mmm", "property": "plasma frequency and Fermi velocity", "method": {"name": "r²SCAN", "program": "The DFT code and BoltzTraP2 26.3.1", "known_error": "In our tests on 28 metals, its plasma frequencies missed the measured ones by 13% in the median and were mostly too high, most of all in the magnets Fe and FeSn, at 1.7 and 2.6 times the measured."}, "notes": ["BoltzTraP2 interpolated the bands from 400 irreducible k-points. The sums over the Fermi surface are at 300 K, without spin–orbit coupling. The plasma frequency is Drude's, unscreened. All electrons are taken to have one mean free path λ, which isn't calculated. Correlations that make electrons heavier are left out.", "These are the figures of the magnetic order that is given, and can change much with that order."], "caution": "The crystal's structure or ground state is in some doubt; see the notes after the results.", "structure": {"cell": {"a": 3.542, "c": 9.744}, "sites": [["Ca", "1a", 0, 0, 0], ["Y", "2h", 0.5, 0.5, 0.3088], ["Al", "1b", 0, 0, 0.5]], "relaxed_in": "r²SCAN", "starting_structure": "a calculated one from the Alexandria database"}, "values": {"plasma_frequency_eV": 2.99, "rms_fermi_velocity_1e5_m_per_s": 3.83, "resistivity_times_mean_free_path_1e-16_ohm_m2": 22.6, "lowest_plasma_frequency_eV": 2.81, "highest_plasma_frequency_eV": 3.07, "resistivity_times_mean_free_path_along_best_axis_1e-16_ohm_m2": 22.4, "resistivity_times_mean_free_path_along_worst_axis_1e-16_ohm_m2": 22.7, "spin_polarisation_of_current_percent": 24}, "ground_state": {"method": "r²SCAN", "program": "dft", "energy_above_hull_meV_per_atom": 89, "magnetic_order": "ferromagnetic", "kind_of_order_is_decided_in_this_method": false}, "notes_on_the_results": {"notes": ["The plasma frequency is 3.07 eV in the ab plane and 2.81 along c, with a root mean square of 2.99.", "The resistivity times λ is 22.7 × 10⁻¹⁶ Ω m² in the ab plane and 22.4 along c, with a harmonic mean of 22.6.", "The mean plasma frequency is 2.35 eV for the majority spin and 1.84 eV for the minority spin, which add in squares. In these sums the two spins have 0.49 and 0.22 states per eV and atom, with root-mean-square velocities of 3.65 and 4.22 × 10⁵ m/s. With one relaxation time, the current's spin polarisation is 24%, in favour of the majority spin.", "The remaining notes are on the crystal's structure and ground state.", "The magnetic order is undecided, since no order with opposed spins was tried. DFT often gives a metal weak moments that the real one lacks, so this one's may not be real."]}, "run_times": {"this_property": ["r²SCAN single point with band energies, 5 runs (4 atoms, 1,690 k-points, spin-polarised): from 14 s (bands at 168 k-points) to 20 s (bands at 320 k-points) on 16 vCPUs, summing to 81 s.", "BoltzTraP2, band interpolation and Boltzmann transport, 3 runs (4 atoms, 7 bands): from 4 s (72 irreducible k-points) to 5 s (400 irreducible k-points) on 4 vCPUs (AMD EPYC), summing to 13 s.", "Together these used 22 vCPU-minutes."]}}